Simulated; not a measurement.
{"fragment": "SiHCl3", "formula": "SiHCl3", "covered_by": "(EtCp)*, 5 in the cell, or 3.4 a nm²", "abbreviations": {"EtCp": "ethylcyclopentadienyl, C7H9"}, "face": "CoSi₂(111)", "about": "Part of a network of reactions for the thermal atomic layer deposition of CoSi2 on itself. The slab was cut from the crystal at rev-vdW-DF2's lattice (a = 5.349 Å), and is 10.7 Å thick, with its lowest 50% of atoms held and Si outermost. In rev-vdW-DF2 it had the lowest surface energy of 18 endings of 9 low-index faces that aren't polar, each in its smallest cell, at chemical potentials midway between those of the film's equilibria with its two neighbouring solids. In rev-vdW-DF2's tests of this slab with Cl, CO and an adatom, a finer k-mesh than the energies' moved an energy of adsorption by up to 0.02 eV (1.6%), a wider cell (where the site was the same) by 0.01 eV (1.2%), and more held layers by 0.09 eV (7.5%), where the percentages are of those energies' mean size.", "method": "Plane-wave PAW DFT in our DFT code. rev-vdW-DF2 made the structures and vibrations, from starts that learned potentials proposed, and r²SCAN+rVV10, optB88-vdW and RPBE are single points on those structures. optB88-vdW is close kin to rev-vdW-DF2, so their agreement shows little. RPBE has no dispersion, so it binds large fragments too weakly, to the slab and to each other. A star marks what is adsorbed. Energies are electronic, with no zero-point energy unless they say so. PET-MAD ran with D3 dispersion. The slab is Co48Si96, with its lowest 72 atoms held, in a cell of 1.49 nm² by 32.5 Å, with a dipole correction. Its k-mesh is 2×2 shifted for structures and 3×3 shifted for energies, which are extrapolated from a Gaussian smearing of 0.2 eV. Each energy had a search for lower electronic states. rev-vdW-DF2's also tested for a magnet, and the other methods have spin only where it found one. In a bond or a structure the slab's atoms are marked (s) and the layer's (l), and z is from the slab's highest atom under the layer alone. Atoms count as bonded within 1.22 times the sum of their covalent radii plus 0.1 Å, and hollows of different stacking aren't told apart. Wavenumbers are with the slab held still, so by the reduced mass the stretch of a bond to one of its atoms is too low, by up to about half where that atom is much the lighter. The layer is held still too, so the stretch of a heavy atom's bond to one of its light atoms can be several times too low. The layer's copies are spectators, and whatever the equation names is added to them. Every structure has that same count, which stay whole on the slab but are arranged anew, and its energy is taken against the layer alone, as its own search arranged it, which needn't be the lowest way. What is added can squeeze the spectators into the rest of a small cell, which can cost more than on a wide face at this coverage. Only a metal atom that is added, bare or in a complex, may bond to spectators, and not if one of its ligands is their like. Any other bond to one counts as another species, and so as another step. Whether such a layer would form, or last at a process's temperature, isn't tested here.", "the_layer_alone_in_rev-vdW-DF2": {"copies_by_their_bonds": {"C to 1 Co and 1 Si (×2); C to 1 Si": 1, "C to 1 Co and 1 Si; C to 1 Si (×2)": 1, "C to 1 Co; C to 1 Co and 1 Si; C to 1 Si": 1, "C to 1 Co; C to 1 Si (×2)": 1, "C to 1 Si": 1}}, "known_errors": ["Against 9 binding energies of H, O and small molecules on Ru, Rh and Ir, derived from measurements, the mean absolute error was 0.33 eV (29% of the mean size) in rev-vdW-DF2, 0.49 (43%) in r²SCAN+rVV10, 0.33 (29%) in optB88-vdW and 0.29 (25%) in RPBE. In rev-vdW-DF2, all of them were too strong. RPBE's error is mostly that of NH₃ and two alkanes, which it binds too weakly or not at all. In rev-vdW-DF2, 7 differences between them of over 0.2 eV (0.61 on average) were 25% off, and 100% had the right sign. So rev-vdW-DF2 missed our pass mark (0.2 eV and 25%, with differences under 50% off and 85% right in sign). Trends between faces are barely tested. No measured case had a halogen, a precursor or a large ligand, or was on Mo or a compound.", "That check is of clean faces. Among spectators only two values were checked, water's binding among O on Ru and CO's barrier to burning among O on Rh (with 0.44 of a layer, against the measured 0.5), and the mean absolute error was 0.18 eV (20% of the mean size) in rev-vdW-DF2, 0.33 (37%) in r²SCAN+rVV10, 0.18 (21%) in optB88-vdW and 0.27 (30%) in RPBE. These are too few for a pass.", "A lower arrangement may exist. A fragment that is no step's reactant has seldom had such a start.", "Of 161 random states and tops on covered faces, a search twice as long from another seed found one lower by over 0.1 eV for 29 (18%), by 1.12 eV at most, and only a higher one for 25. It found one for 1 of the 2 that had none.", "In 14 random cases with no spin in the narrower cells, VASP's r²SCAN+rVV10 gave the saddles' heights over their two ends within 0.008 eV of this program's on average (1.0% of their mean size), and 0.04 eV at worst."], "search": "The learned potential PET-MAD relaxed 56 starts, and then 32 changes to the lowest. The starts brought the free molecule down onto the layer or into a hole in it, or took its poses from the clean face, so a lower form may lie behind a barrier. Some were set aside, as two spectators came within bonding distance (2 starts); a spectator rose out of contact with the slab (2 starts); it bonded to a spectator (1 start). Another learned potential relaxed the lowest again. DFT relaxed 4 of the proposed structures.", "reaction": "SiHCl3(g) → SiHCl3*", "its_energy_eV": {"covered": {"rev-vdW-DF2": -0.42, "r²SCAN+rVV10": -0.44, "optB88-vdW": -0.58, "RPBE": 0.27, "range": "0.85 eV, 199% of their mean size (0.16 eV without RPBE)", "signs": "differ, but only by RPBE's"}, "clean": {"rev-vdW-DF2": -0.39, "r²SCAN+rVV10": -0.41, "optB88-vdW": -0.5, "RPBE": 0.22}}, "rise_from_the_clean_face_eV": {"rev-vdW-DF2": -0.03, "r²SCAN+rVV10": -0.03, "optB88-vdW": -0.08, "RPBE": 0.05, "range": "0.13 eV, of values near zero (0.05 eV without RPBE)", "signs": "differ, but only by RPBE's"}, "in_rev-vdW-DF2": {"bonded": "it lies clear of the slab", "bonded_on_the_clean_face": "no bond to the slab", "bonds_to_the_slab_Å": "none, and the nearest contact is 4.89 Å", "own_bonds_Å": {"Cl1–Si2": 2.05, "Si2–H3": 1.47, "Si2–Cl4": 2.05, "Si2–Cl5": 2.05}, "bader_charge_e": -0.01, "bader_charges_e": {"Cl1": -0.73, "Si2": 2.8, "H3": -0.61, "Cl4": -0.73, "Cl5": -0.73}, "work_function_eV": {"the_layer_alone": 3.71, "with_it": 3.92}, "wavenumbers_cm-1": "25 30 34 42 45 52 166 170 236 465 563 564 747 774 2249", "to_the_nearest_spectators_Å": ["H3–H(l) 2.50", "Cl1–H(l) 2.92", "Cl1–H(l) 3.01"], "structure_Å": "Cl1 0.00 0.00 6.41; Si2 -1.73 0.97 5.91; H3 -2.17 0.55 4.57; Cl4 -1.43 3.00 5.96; Cl5 -3.17 0.49 7.29; H(l) -2.50 -1.84 3.94; H(l) 1.15 -1.51 4.18; H(l) 1.35 2.18 4.83"}, "notes": ["Some of the clean face's values are from a cell of another width."], "run_times": ["a search for a fragment's layers with the learned potential PET-MAD (272 atoms): 11,290 s on 16 vCPUs (AMD EPYC).", "anneals by molecular dynamics, and relaxations with a learned potential, and not DFT (224 atoms): 123 s on one shared H100.", "relaxations with a learned potential, and not DFT, 2 runs (224 to 229 atoms): 2 to 3 s each on one shared H100.", "rev-vdW-DF2 relaxation of a slab in our DFT code, 8 runs (224 to 229 atoms): 333 to 1,385 s each on 16 vCPUs (AMD EPYC, Intel Xeon).", "rev-vdW-DF2 single point on a slab in our DFT code, with a search for lower electronic states, 2 runs (224 to 229 atoms): 406 to 541 s each on 32 vCPUs (AMD EPYC, Intel Xeon).", "a search for a fragment's poses with the learned potential PET-MAD (149 atoms): 707 s on 16 vCPUs (AMD EPYC).", "a search for a fragment's poses among spectators with the learned potential PET-MAD (229 atoms): 1,804 s on 16 vCPUs (Intel Xeon).", "r²SCAN+rVV10 single point on a slab in our DFT code, with a search for lower electronic states, 2 runs (224 to 229 atoms): 291 to 338 s each on 32 vCPUs (AMD EPYC, Intel Xeon).", "optB88-vdW single point on a slab in our DFT code, with a search for lower electronic states, 2 runs (224 to 229 atoms): 86 to 135 s each on 32 vCPUs (AMD EPYC, Intel Xeon).", "RPBE single point on a slab in our DFT code, with a search for lower electronic states, 2 runs (224 to 229 atoms): 72 to 92 s each on 32 vCPUs (Intel Xeon).", "rev-vdW-DF2 single point on a slab in our DFT code, with a search for lower electronic states (224 atoms): 81 s on 16 vCPUs (Intel Xeon).", "rev-vdW-DF2 force constants of an adsorbate by finite differences in our DFT code (229 atoms): 1,409 s on 16 vCPUs (AMD EPYC)."]}